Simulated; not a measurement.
{"formula": "Ba2NdMoO6", "space_group": "C2/m", "property": "Bader charges", "method": {"name": "r²SCAN+U (U = 2.7 eV on Mo), with Bader's analysis of the density", "program": "our DFT code", "known_error": "In our tests on ten compounds of lanthanides with 4f in the core, our DFT code's charge on the lanthanide was 0.03 to 0.08 e higher than VASP's, and no other element's differed by more."}, "notes": ["Sites are numbered by element in the order of the structure's list, and are given only where an element's atoms differ by 0.05 e or more.", "A Bader charge is not an oxidation state: in a salt it's usually smaller, and in an alloy it also counts how the atoms share the space.", "Our own script averages the atoms' charges, and gives any maximum of the density on a bond between two like atoms of a non-metal or metalloid to those atoms.", "The remaining notes are on the crystal's structure and ground state.", "A measured crystal that otherwise matches it is reported with a distortion to a lower symmetry, which the calculated one lacks.", "Nd is calculated as trivalent, with its 4f electrons held in the core, so their moment and levels are left out. Its PAW file is pslibrary's, regenerated with an added f projector that was set by agreement with VASP.", "The gap in r²SCAN+U may be too narrow, but a U on Mo or W can also open a gap in a crystal that is really a metal.", "r²SCAN+U can choose the wrong magnetic order, or give one to a crystal that really has none.", "A U can give moments to a compound with one d electron that really has none, as it does the metal SrVO₃, and VO₂, whose ions really pair.", "With a U, an order of the d orbitals can distort a crystal far more than it really does."], "values": {"mean_charges_e": {"Ba": 1.58, "Nd": 2.15, "Mo": 2.67, "O": -1.33}, "charges_of_unlike_sites_e": {"O1": -1.29, "O2": -1.35}, "mean_basin_volumes_Å3": {"Ba": 23.4, "Nd": 15.9, "Mo": 9.3, "O": 14.1}}, "structure": {"cell": {"a": 10.367, "b": 6.083, "c": 6.123, "beta": 125.72}, "sites": [["Ba", "4i", 0.248, 0, 0.7407], ["Nd", "2a", 0, 0, 0], ["Mo", "2d", 0, 0.5, 0.5], ["O", "4i", 0.2771, 0, 0.217], ["O", "8j", 0.0331, 0.266, 0.3028]], "relaxed_in": "r²SCAN+U (U = 2.7 eV on Mo)", "starting_structure": "a calculated one from the Materials Project"}, "ground_state": {"method": "r²SCAN+U", "program": "our DFT code", "energy_above_hull_meV_per_atom": 4, "magnetic_order_without_4f_moments": "antiferromagnetic"}, "notes_on_the_results": {"notes": ["The remaining notes are on the crystal's structure and ground state.", "The crystal's relaxation began in space group Fm-3m with 10 atoms in the primitive cell, and didn't keep that symmetry."]}, "run_times": {"this_property": ["Our DFT code, r²SCAN+U single point with Bader charges (20 atoms, 108 k-points, spin-polarised): 73 s on 16 vCPUs (AMD EPYC)."]}}